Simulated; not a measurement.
{"formula": "Cs2LiNiF6", "space_group": "C2/m", "property": "magnetic ground state among collinear orders", "method": {"name": "r²SCAN+U (U = 2.4 eV on Ni)", "program": "dft", "known_error": "On oxides and halides with a U in our tests, it told rightly whether a magnet has a net moment or is an antiferromagnet in 158 of 184, missed measured ordered moments by 0.3 μB on average, and gave an order to 10 of 11 that really have none. Its competing phases and elements may have used any of our builds. Put on one zero, their energies agreed within 0.13 meV per atom in nine of ten, but about one magnetic run in fifty ended in another state."}, "notes": ["The moments are spins alone, and a site's is that within a sphere whose radius is about 0.4 of its atom's shortest bond.", "A label such as F2 counts that element's sites, in the structure's order.", "In our tests on five chlorides and bromides, the gap in r²SCAN with a U was up to 1.5 eV too narrow. We have tested no fluoride, whose gap may be several eV too narrow.", "With a U, an order of the d orbitals can distort a crystal far more than it really does."], "caution": "Some of these results are doubtful; see the notes after them.", "structure": {"cell": {"a": 10.623, "b": 6.264, "c": 4.993, "beta": 90.73}, "sites": [["Cs", "4i", 0.3369, 0, 0.2357], ["Li", "2a", 0, 0, 0], ["Ni", "2c", 0, 0, 0.5], ["F", "4i", 0.1359, 0, 0.7155], ["F", "8j", 0.0711, 0.2081, 0.263]], "relaxed_in": "r²SCAN+U (U = 2.4 eV on Ni)", "starting_structure": "a calculated one, made by putting other elements into a structure from the Materials Project or the Crystallography Open Database and relaxing it with the learned potential PET-OMat"}, "values": {"magnetic_order": "ferromagnetic", "kind_of_order_is_decided_in_this_method": false, "net_moment_μB_per_formula_unit": 1.0, "magnetisation_T": 0.07, "site_moments_μB": {"Ni": 0.89, "F2": 0.04, "F1": -0.05}}, "ground_state": {"method": "r²SCAN+U", "program": "dft", "energy_above_hull_meV_per_atom": 12}, "notes_on_the_results": {"notes": ["The lowest orders that were compared lie within 1 meV per magnetic atom of each other, so in this method the crystal would order only below about 10 K, if at all, unless other pairs of spins couple more strongly.", "The crystal's relaxation began in space group P-3m1 with 10 atoms in the primitive cell, and didn't keep that symmetry.", "The magnetic order is undecided, since the lowest states are too close to rank with confidence. One of them has opposed spins and no net moment, and the values are for another.", "This is the lowest state found from seven collinear starts. With the full k-points, and relaxed only where that promised a gain, the best other state, in which the share of Ni–Ni pairs that are opposed is all at 4.99 Å and none at 6.17 Å, lies within 0.1 meV per Ni of it.", "The electrons with a U may settle in several states, and this is the lowest that a search found in this cell. The orbitals with a U have less symmetry than the starting structure, and the atoms were free to follow. A run that starts from free atoms' orbitals, with high parallel spins, ends instead in a metal. That lies 12 meV per atom above the lowest state that a search of the orbitals finds, with both on a starting guess that a learned potential had relaxed and DFT hadn't."]}}